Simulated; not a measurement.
{"formula": "KCoTiO4", "space_group": "I-4", "property": "band gap", "method": {"name": "HSE06, without phonons or spin–orbit coupling", "program": "dft", "known_error": "In our tests on 44 magnetic insulators of 3d metals, HSE06 missed the measured gap, mostly an edge of absorption, by 0.7 eV on average, and was usually too wide."}, "notes": ["Whether the gap is direct is judged in the zone of the magnetic cell, which is twice as large as the crystal's primitive cell and folds its bands.", "Excitations within a partly filled d shell can absorb light far below this gap.", "The remaining notes are on the crystal's structure and ground state.", "r²SCAN+U can choose the wrong magnetic order, or give one to a crystal that really has none."], "values": {"band_gap_eV": 2.86, "gap_type": "direct", "least_direct_gap_eV": 2.86, "sizes_of_the_largest_moments_within_atomic_spheres_μB": {"Co": 2.92, "O": 0.15}}, "structure": {"cell": {"a": 5.665, "c": 7.496}, "sites": [["K", "2a", 0, 0, 0], ["Co", "2c", 0, 0.5, 0.25], ["Ti", "2b", 0, 0, 0.5], ["O", "8g", 0.1189, 0.2365, 0.3627]], "relaxed_in": "r²SCAN+U (U = 2.3 eV on Co and 1.4 eV on Ti)", "starting_structure": "a calculated one from the Alexandria database"}, "ground_state": {"method": "r²SCAN+U", "program": "dft", "energy_above_hull_meV_per_atom": 125, "band_gap_eV": 1.48, "magnetic_order": "antiferromagnetic"}, "run_times": {"this_property": ["HSE06 single point with band energies (14 atoms, 36 k-points, bands at 6 k-points, spin-polarised): 51 s on 16 vCPUs (Intel Xeon)."]}}